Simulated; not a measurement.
{"material": "amorphous Be₀.₇Ta₀.₃O₁.₄₅ on 4H-SiC", "family": "amorphous insulators on GaN and silicon carbide", "design": {"channel": "4H-SiC", "host": "Be", "guest": "Ta", "share": 0.3, "nitrogen": 0}, "what": "one periodic stack of amorphous Be₀.₇Ta₀.₃O₁.₄₅ and 4H-SiC(0001), with two interfaces", "formula": "Be33Ta14C120H24O80Si120", "method": "Quenched from the melt with the learned potential PET-MAD, and partly relaxed in r²SCAN with the channel's inner planes held. The barriers use this stack's line-up, HSE06 edges for the channel, and dielectric-dependent PBE0 edges for the vibrating glass. The channel is two mirrored halves, whose backs are capped with hydrogen and face each other across a gap.", "check_against_measurements": {"summary": "Barriers for holes were compared with 18 photoemission values from three groups, mostly of simple oxides on GaN. A change of insulator within one group's values was 0.63 eV off, against 1.03 eV for predicting no change, but among the metal oxides alone it was hardly better than predicting no change. Barriers for electrons failed the same check (1.6 eV off, no better than no change), and oxynitrides, the interface's own dipole and the other properties are unchecked.", "properties": {"barrier for holes": {"bar": "missed, with an error in a change of 0.63 eV, where 0.5 was allowed and predicting no change gives 1.03", "least_change_taken_as_resolved": "0.65 eV"}}, "failed": {"barrier for electrons": "an error in a change of 1.63 eV, against a bar of 0.50 and 1.60 for predicting no change"}}, "known_limit": "Against 12 measured cases on GaN and SiC, ten of this method's conduction edges were within about 0.8 eV, as often high as low. MgO's was about 3 eV too low, and that of an oxide of Al and Ti 1.5 eV too high. So a change in the barrier for electrons between insulators was no better than predicting none.", "caveats": ["By our own rule, a cell is partly crystallised if its cations' strongest Bragg peak is over half a perfect crystal's. Glassy ones have 0.15 to 0.4 of it, and some lie between.", "The hybrid's gaps of these glasses can miss those of real films by about 2 eV either way. Silica's is 9.9 eV against a measured 8.9 (Afanas'ev and Stesmans, 2000), and MgO's barriers on GaN are 2.3 eV for holes and 0.1 for electrons, against a measured 1.2 and 2.8 (Supardan and colleagues, 2019)."], "quench_ps": 15.0, "partly_crystallised": false, "strongest_bragg_peak_of_the_cations": 0.19, "barriers_ev": {"electrons": 0.393, "holes": 2.976}, "r2scan_gap_at_one_k_point_ev": 2.342, "largest_force_left_ev_angstrom": 0.049, "structure_from_learned_potential": {"lattice_angstrom": [[9.228, 5.328, 0.0], [-9.228, 5.328, 0.0], [0.0, 0.0, 44.371]], "sites_fractional": [["Si", 0.9983, 0.4968, 0.6166], ["Si", 0.1583, 0.8299, 0.6181], ["Si", 0.9939, 0.9958, 0.6173], ["Si", 0.1686, 0.3315, 0.619], ["Si", 0.3313, 0.6694, 0.6172], ["Si", 0.3331, 0.1674, 0.6176], ["Si", 0.4965, 0.4981, 0.6179], ["Si", 0.662, 0.8382, 0.6178], ["Si", 0.4973, 0.0047, 0.6191], ["Si", 0.6611, 0.3336, 0.6171], ["Si", 0.8263, 0.6641, 0.6184], ["Si", 0.8331, 0.1711, 0.6186], ["C", 0.1633, 0.6661, 0.6036], ["C", 0.328, 0.9975, 0.6045], ["C", 0.1637, 0.1629, 0.6039], ["C", 0.3323, 0.5024, 0.6041], ["C", 0.4957, 0.8368, 0.6036], ["C", 0.4969, 0.3335, 0.602], ["C", 0.6629, 0.6686, 0.6043], ["C", 0.8309, 0.0025, 0.604], ["C", 0.6641, 0.1678, 0.6038], ["C", 0.8312, 0.4995, 0.604], ["C", 0.9938, 0.8293, 0.6034], ["C", 0.0019, 0.3333, 0.6035], ["Si", 0.1662, 0.6666, 0.5609], ["Si", 0.3324, 0.9995, 0.5614], ["Si", 0.1661, 0.166, 0.5613], ["Si", 0.3332, 0.5004, 0.5613], ["Si", 0.4993, 0.8341, 0.5611], ["Si", 0.4994, 0.3332, 0.5605], ["Si", 0.666, 0.6671, 0.5614], ["Si", 0.8329, 0.0007, 0.5612], ["Si", 0.6659, 0.1666, 0.5613], ["Si", 0.8328, 0.4998, 0.5611], ["Si", 0.9989, 0.8325, 0.5609], ["Si", 0.0006, 0.3331, 0.5611], ["C", 0.1667, 0.5, 0.5468], ["C", 0.3333, 0.8333, 0.5468], ["C", 0.1667, 1.0, 0.5468], ["C", 0.3333, 0.3333, 0.5468], ["C", 0.5, 0.6667, 0.5468], ["C", 0.5, 0.1667, 0.5468], ["C", 0.6667, 0.5, 0.5468], ["C", 0.8333, 0.8333, 0.5468], ["C", 0.6667, 1.0, 0.5468], ["C", 0.8333, 0.3333, 0.5468], ["C", 0.0, 0.6667, 0.5468], ["C", 0.0, 0.1667, 0.5468], ["Si", 0.1667, 0.5, 0.5041], ["Si", 0.3333, 0.8333, 0.5041], ["Si", 0.1667, 1.0, 0.5041], ["Si", 0.3333, 0.3333, 0.5041], ["Si", 0.5, 0.6667, 0.5041], ["Si", 0.5, 0.1667, 0.5041], ["Si", 0.6667, 0.5, 0.5041], ["Si", 0.8333, 0.8333, 0.5041], ["Si", 0.6667, 1.0, 0.5041], ["Si", 0.8333, 0.3333, 0.5041], ["Si", 0.0, 0.6667, 0.5041], ["Si", 0.0, 0.1667, 0.5041], ["C", 0.1667, 0.6667, 0.4899], ["C", 0.3333, 0.0, 0.4899], ["C", 0.1667, 0.1667, 0.4899], ["C", 0.3333, 0.5, 0.4899], ["C", 0.5, 0.8333, 0.4899], ["C", 0.5, 0.3333, 0.4899], ["C", 0.6667, 0.6667, 0.4899], ["C", 0.8333, 0.0, 0.4899], ["C", 0.6667, 0.1667, 0.4899], ["C", 0.8333, 0.5, 0.4899], ["C", 0.0, 0.8333, 0.4899], ["C", 0.0, 0.3333, 0.4899], ["Si", 0.1667, 0.6667, 0.4474], ["Si", 0.3333, 0.0, 0.4474], ["Si", 0.1667, 0.1667, 0.4474], ["Si", 0.3333, 0.5, 0.4474], ["Si", 0.5, 0.8333, 0.4474], ["Si", 0.5, 0.3333, 0.4474], ["Si", 0.6667, 0.6667, 0.4474], ["Si", 0.8333, 0.0, 0.4474], ["Si", 0.6667, 0.1667, 0.4474], ["Si", 0.8333, 0.5, 0.4474], ["Si", 0.0, 0.8333, 0.4474], ["Si", 0.0, 0.3333, 0.4474], ["C", 1.0, 0.5, 0.4333], ["C", 0.1667, 0.8333, 0.4333], ["C", 0.0, 0.0, 0.4333], ["C", 0.1667, 0.3333, 0.4333], ["C", 0.3333, 0.6667, 0.4333], ["C", 0.3333, 0.1667, 0.4333], ["C", 0.5, 0.5, 0.4333], ["C", 0.6667, 0.8333, 0.4333], ["C", 0.5, 1.0, 0.4333], ["C", 0.6667, 0.3333, 0.4333], ["C", 0.8333, 0.6667, 0.4333], ["C", 0.8333, 0.1667, 0.4333], ["Si", 1.0, 0.5, 0.3906], ["Si", 0.1667, 0.8333, 0.3906], ["Si", 0.0, 0.0, 0.3906], ["Si", 0.1667, 0.3333, 0.3906], ["Si", 0.3333, 0.6667, 0.3906], ["Si", 0.3333, 0.1667, 0.3906], ["Si", 0.5, 0.5, 0.3906], ["Si", 0.6667, 0.8333, 0.3906], ["Si", 0.5, 1.0, 0.3906], ["Si", 0.6667, 0.3333, 0.3906], ["Si", 0.8333, 0.6667, 0.3906], ["Si", 0.8333, 0.1667, 0.3906], ["C", 0.1667, 0.6667, 0.3764], ["C", 0.3333, 0.0, 0.3764], ["C", 0.1667, 0.1667, 0.3764], ["C", 0.3333, 0.5, 0.3764], ["C", 0.5, 0.8333, 0.3764], ["C", 0.5, 0.3333, 0.3764], ["C", 0.6667, 0.6667, 0.3764], ["C", 0.8333, 0.0, 0.3764], ["C", 0.6667, 0.1667, 0.3764], ["C", 0.8333, 0.5, 0.3764], ["C", 0.0, 0.8333, 0.3764], ["C", 0.0, 0.3333, 0.3764], ["H", 0.1667, 0.6667, 0.3523], ["H", 0.3333, 0.0, 0.3523], ["H", 0.1667, 0.1667, 0.3523], ["H", 0.3333, 0.5, 0.3523], ["H", 0.5, 0.8333, 0.3523], ["H", 0.5, 0.3333, 0.3523], ["H", 0.6667, 0.6667, 0.3523], ["H", 0.8333, 0.0, 0.3523], ["H", 0.6667, 0.1667, 0.3523], ["H", 0.8333, 0.5, 0.3523], ["H", 0.0, 0.8333, 0.3523], ["H", 0.0, 0.3333, 0.3523], ["Si", 0.0138, 0.5081, 0.997], ["Si", 0.1711, 0.8365, 0.9997], ["Si", 0.9968, 0.998, 0.9989], ["Si", 0.1713, 0.3311, 0.9976], ["Si", 0.3382, 0.6731, 0.0013], ["Si", 0.3363, 0.1683, 0.9985], ["Si", 0.505, 0.5041, 0.9997], ["Si", 0.667, 0.8353, 0.0025], ["Si", 0.5057, 0.0078, 0.9989], ["Si", 0.6726, 0.343, 0.002], ["Si", 0.8377, 0.6738, 0.0006], ["Si", 0.8361, 0.1737, 0.0003], ["C", 0.1713, 0.6698, 0.0148], ["C", 0.3384, 0.0046, 0.0133], ["C", 0.1678, 0.1649, 0.0132], ["C", 0.3366, 0.5025, 0.0128], ["C", 0.503, 0.8401, 0.0147], ["C", 0.5014, 0.3362, 0.0141], ["C", 0.6691, 0.6689, 0.0155], ["C", 0.8339, 0.0047, 0.0143], ["C", 0.6691, 0.1729, 0.0145], ["C", 0.8436, 0.5076, 0.0132], ["C", 0.0038, 0.8366, 0.0143], ["C", 0.0069, 0.3384, 0.0124], ["Si", 0.1667, 0.6666, 0.0567], ["Si", 0.3342, 0.001, 0.0562], ["Si", 0.1666, 0.1659, 0.0559], ["Si", 0.3336, 0.5, 0.0561], ["Si", 0.5002, 0.8349, 0.0571], ["Si", 0.4996, 0.3335, 0.0567], ["Si", 0.6669, 0.6666, 0.0573], ["Si", 0.8339, 0.0012, 0.0567], ["Si", 0.6666, 0.1673, 0.0569], ["Si", 0.8363, 0.5018, 0.0563], ["Si", 0.0008, 0.834, 0.0565], ["Si", 0.0017, 0.3348, 0.0558], ["C", 0.1667, 0.5, 0.0708], ["C", 0.3333, 0.8333, 0.0708], ["C", 0.1667, 1.0, 0.0708], ["C", 0.3333, 0.3333, 0.0708], ["C", 0.5, 0.6667, 0.0708], ["C", 0.5, 0.1667, 0.0708], ["C", 0.6667, 0.5, 0.0708], ["C", 0.8333, 0.8333, 0.0708], ["C", 0.6667, 1.0, 0.0708], ["C", 0.8333, 0.3333, 0.0708], ["C", 0.0, 0.6667, 0.0708], ["C", 0.0, 0.1667, 0.0708], ["Si", 0.1667, 0.5, 0.1135], ["Si", 0.3333, 0.8333, 0.1135], ["Si", 0.1667, 1.0, 0.1135], ["Si", 0.3333, 0.3333, 0.1135], ["Si", 0.5, 0.6667, 0.1135], ["Si", 0.5, 0.1667, 0.1135], ["Si", 0.6667, 0.5, 0.1135], ["Si", 0.8333, 0.8333, 0.1135], ["Si", 0.6667, 1.0, 0.1135], ["Si", 0.8333, 0.3333, 0.1135], ["Si", 0.0, 0.6667, 0.1135], ["Si", 0.0, 0.1667, 0.1135], ["C", 0.1667, 0.6667, 0.1277], ["C", 0.3333, 0.0, 0.1277], ["C", 0.1667, 0.1667, 0.1277], ["C", 0.3333, 0.5, 0.1277], ["C", 0.5, 0.8333, 0.1277], ["C", 0.5, 0.3333, 0.1277], ["C", 0.6667, 0.6667, 0.1277], ["C", 0.8333, 0.0, 0.1277], ["C", 0.6667, 0.1667, 0.1277], ["C", 0.8333, 0.5, 0.1277], ["C", 0.0, 0.8333, 0.1277], ["C", 0.0, 0.3333, 0.1277], ["Si", 0.1667, 0.6667, 0.1702], ["Si", 0.3333, 0.0, 0.1702], ["Si", 0.1667, 0.1667, 0.1702], ["Si", 0.3333, 0.5, 0.1702], ["Si", 0.5, 0.8333, 0.1702], ["Si", 0.5, 0.3333, 0.1702], ["Si", 0.6667, 0.6667, 0.1702], ["Si", 0.8333, 0.0, 0.1702], ["Si", 0.6667, 0.1667, 0.1702], ["Si", 0.8333, 0.5, 0.1702], ["Si", 0.0, 0.8333, 0.1702], ["Si", 0.0, 0.3333, 0.1702], ["C", 1.0, 0.5, 0.1843], ["C", 0.1667, 0.8333, 0.1843], ["C", 0.0, 0.0, 0.1843], ["C", 0.1667, 0.3333, 0.1843], ["C", 0.3333, 0.6667, 0.1843], ["C", 0.3333, 0.1667, 0.1843], ["C", 0.5, 0.5, 0.1843], ["C", 0.6667, 0.8333, 0.1843], ["C", 0.5, 1.0, 0.1843], ["C", 0.6667, 0.3333, 0.1843], ["C", 0.8333, 0.6667, 0.1843], ["C", 0.8333, 0.1667, 0.1843], ["Si", 1.0, 0.5, 0.227], ["Si", 0.1667, 0.8333, 0.227], ["Si", 0.0, 0.0, 0.227], ["Si", 0.1667, 0.3333, 0.227], ["Si", 0.3333, 0.6667, 0.227], ["Si", 0.3333, 0.1667, 0.227], ["Si", 0.5, 0.5, 0.227], ["Si", 0.6667, 0.8333, 0.227], ["Si", 0.5, 1.0, 0.227], ["Si", 0.6667, 0.3333, 0.227], ["Si", 0.8333, 0.6667, 0.227], ["Si", 0.8333, 0.1667, 0.227], ["C", 0.1667, 0.6667, 0.2412], ["C", 0.3333, 0.0, 0.2412], ["C", 0.1667, 0.1667, 0.2412], ["C", 0.3333, 0.5, 0.2412], ["C", 0.5, 0.8333, 0.2412], ["C", 0.5, 0.3333, 0.2412], ["C", 0.6667, 0.6667, 0.2412], ["C", 0.8333, 0.0, 0.2412], ["C", 0.6667, 0.1667, 0.2412], ["C", 0.8333, 0.5, 0.2412], ["C", 0.0, 0.8333, 0.2412], ["C", 0.0, 0.3333, 0.2412], ["H", 0.1667, 0.6667, 0.2653], ["H", 0.3333, 0.0, 0.2653], ["H", 0.1667, 0.1667, 0.2653], ["H", 0.3333, 0.5, 0.2653], ["H", 0.5, 0.8333, 0.2653], ["H", 0.5, 0.3333, 0.2653], ["H", 0.6667, 0.6667, 0.2653], ["H", 0.8333, 0.0, 0.2653], ["H", 0.6667, 0.1667, 0.2653], ["H", 0.8333, 0.5, 0.2653], ["H", 0.0, 0.8333, 0.2653], ["H", 0.0, 0.3333, 0.2653], ["O", 0.1299, 0.8045, 0.6552], ["O", 0.5235, 0.2248, 0.7052], ["O", 0.7682, 0.9723, 0.872], ["O", 0.657, 0.0635, 0.9121], ["O", 0.8296, 0.3517, 0.7019], ["Ta", 0.4611, 0.5011, 0.7749], ["Ta", 0.8895, 0.8793, 0.8822], ["Be", 0.177, 0.1553, 0.7819], ["O", 0.8164, 0.7814, 0.7133], ["O", 0.9575, 0.718, 0.8048], ["O", 0.2715, 0.2117, 0.9113], ["O", 0.8471, 0.3796, 0.9162], ["Be", 0.691, 0.5232, 0.9507], ["Be", 0.1972, 0.7004, 0.9513], ["O", 0.8638, 0.5258, 0.7522], ["Ta", 0.0515, 0.4948, 0.9083], ["O", 0.3038, 0.3228, 0.7974], ["Be", 0.4672, 0.3386, 0.7142], ["O", 0.4104, 0.1235, 0.8076], ["O", 0.8961, 0.8865, 0.7719], ["O", 0.182, 0.315, 0.9616], ["O", 0.1265, 0.3797, 0.8991], ["O", 0.8071, 0.6496, 0.6557], ["Ta", 0.4012, 0.7482, 0.8282], ["O", 0.6211, 0.5157, 0.8068], ["O", 0.5154, 0.3537, 0.7528], ["O", 0.1952, 0.6983, 0.9142], ["O", 0.3361, 0.1735, 0.9611], ["O", 0.3066, 0.8234, 0.8567], ["O", 0.5268, 0.5067, 0.9628], ["Be", 0.5029, 0.1822, 0.6697], ["Be", 0.8646, 0.4116, 0.8543], ["Be", 0.6485, 0.4946, 0.6674], ["Be", 0.2654, 0.0571, 0.8262], ["O", 0.0447, 0.1738, 0.7711], ["Be", 0.6358, 0.6478, 0.7153], ["O", 0.1373, 0.5155, 0.711], ["O", 0.8152, 0.6762, 0.9636], ["Be", 0.6879, 0.9879, 0.7973], ["O", 0.6318, 0.6493, 0.7527], ["O", 0.5091, 0.811, 0.9163], ["Be", 0.8849, 0.3324, 0.6711], ["O", 0.8232, 0.1934, 0.964], ["Be", 0.8173, 0.8338, 0.9518], ["Ta", 0.229, 0.8774, 0.8869], ["O", 0.5355, 0.7077, 0.7034], ["Be", 0.1774, 0.4708, 0.7414], ["O", 0.4611, 0.693, 0.8617], ["Be", 0.6798, 0.9319, 0.9034], ["O", 0.3669, 0.9936, 0.9152], ["O", 0.7978, 0.74, 0.8517], ["Ta", 0.7797, 0.5783, 0.8292], ["Be", 0.9927, 0.6439, 0.7345], ["O", 0.1928, 0.3273, 0.6545], ["Be", 0.2215, 0.1639, 0.8764], ["O", 0.0742, 0.4387, 0.7711], ["Be", 0.4927, 0.9592, 0.9262], ["Ta", 0.158, 0.6462, 0.6821], ["O", 0.2558, 0.0419, 0.862], ["Be", 0.8928, 0.0346, 0.7737], ["O", 0.6518, 0.2054, 0.7548], ["O", 0.8349, 0.0427, 0.814], ["O", 0.5005, 0.4813, 0.6545], ["O", 0.5261, 0.0259, 0.9615], ["Be", 0.5047, 0.763, 0.9497], ["O", 0.1311, 0.0211, 0.8068], ["O", 0.3245, 0.6863, 0.655], ["Be", 0.3118, 0.304, 0.6694], ["Be", 0.7879, 0.7833, 0.7495], ["O", 0.9749, 0.9626, 0.6537], ["Be", 0.0719, 0.307, 0.7887], ["O", 0.3178, 0.8021, 0.7055], ["O", 0.7361, 0.0112, 0.7645], ["O", 0.6564, 0.5258, 0.9163], ["O", 0.6481, 0.3395, 0.6542], ["O", 0.8408, 0.1954, 0.6544], ["Be", 0.5134, 0.5115, 0.9276], ["O", 0.08, 0.2994, 0.8249], ["O", 0.9607, 0.969, 0.9634], ["Ta", 0.9149, 0.1478, 0.8484], ["O", 0.4022, 0.5232, 0.9089], ["Be", 0.2182, 0.1344, 0.7199], ["O", 0.0351, 0.078, 0.8715], ["O", 0.6548, 0.818, 0.9655], ["O", 0.0298, 0.8285, 0.8936], ["O", 0.6318, 0.493, 0.7045], ["O", 0.0041, 0.4895, 0.6547], ["Ta", 0.5211, 0.8533, 0.6858], ["Be", 0.2351, 0.2264, 0.9449], ["Ta", 0.9704, 0.8369, 0.6846], ["O", 0.1301, 0.7213, 0.7544], ["O", 0.5434, 0.9204, 0.8134], ["O", 0.8313, 0.2536, 0.858], ["O", 0.0543, 0.5338, 0.9598], ["Be", 0.4467, 0.6703, 0.8953], ["O", 0.0093, 0.681, 0.7013], ["Be", 0.3908, 0.1645, 0.9246], ["O", 0.3502, 0.6961, 0.964], ["Ta", 0.7012, 0.2242, 0.9365], ["Ta", 0.0351, 0.5842, 0.7892], ["O", 0.3989, 0.957, 0.7557], ["Ta", 0.7077, 0.368, 0.7274], ["Be", 0.2834, 0.8287, 0.7388], ["O", 0.6462, 0.8571, 0.6538], ["O", 0.6819, 0.3659, 0.9649], ["O", 0.3254, 0.4881, 0.7479], ["Be", 0.6493, 0.4077, 0.8956], ["O", 0.1794, 0.8243, 0.964], ["O", 0.4972, 0.0224, 0.6563], ["Be", 0.2414, 0.3275, 0.8293], ["O", 0.3546, 0.1828, 0.6544], ["O", 0.6266, 0.0045, 0.7108], ["Be", 0.2784, 0.3812, 0.8931], ["O", 0.3105, 0.2816, 0.7043], ["Ta", 0.4377, 0.1399, 0.7671], ["Be", 0.6645, 0.0637, 0.7427], ["O", 0.4329, 0.6239, 0.8019], ["O", 0.2589, 0.1211, 0.7539], ["O", 0.1105, 0.9839, 0.7064], ["O", 0.5574, 0.2556, 0.9134], ["O", 0.8791, 0.4636, 0.8175], ["O", 0.2003, 0.662, 0.8112], ["O", 0.287, 0.3182, 0.861], ["Be", 0.0008, 0.8803, 0.7946], ["O", 0.7288, 0.4471, 0.863], ["O", 0.0077, 0.5333, 0.871], ["O", 0.7832, 0.8521, 0.9172]]}, "structure_after_r2scan": {"lattice_angstrom": [[9.228, 5.328, 0.0], [-9.228, 5.328, 0.0], [0.0, 0.0, 44.371]], "sites_fractional": [["Si", 0.9975, 0.4941, 0.6163], ["Si", 0.1579, 0.8275, 0.6181], ["Si", 0.9932, 0.9929, 0.6174], ["Si", 0.1676, 0.3284, 0.619], ["Si", 0.3308, 0.6666, 0.6169], ["Si", 0.3322, 0.1654, 0.6173], ["Si", 0.4981, 0.4977, 0.6179], ["Si", 0.6616, 0.8355, 0.6176], ["Si", 0.4967, 0.0017, 0.6189], ["Si", 0.6601, 0.3306, 0.617], ["Si", 0.8263, 0.662, 0.618], ["Si", 0.8323, 0.1684, 0.6184], ["C", 0.1628, 0.6639, 0.6037], ["C", 0.3276, 0.9955, 0.6045], ["C", 0.1625, 0.1605, 0.604], ["C", 0.3316, 0.4997, 0.6044], ["C", 0.4953, 0.8341, 0.6036], ["C", 0.4963, 0.3316, 0.6021], ["C", 0.6637, 0.6678, 0.604], ["C", 0.8305, 0.0001, 0.6041], ["C", 0.6636, 0.1654, 0.6038], ["C", 0.8306, 0.4971, 0.6041], ["C", 0.9942, 0.8277, 0.6034], ["C", 0.0014, 0.331, 0.6034], ["Si", 0.166, 0.6662, 0.5608], ["Si", 0.3322, 0.9991, 0.5614], ["Si", 0.1658, 0.1654, 0.5612], ["Si", 0.3331, 0.4999, 0.5613], ["Si", 0.4991, 0.8337, 0.561], ["Si", 0.4992, 0.3329, 0.5605], ["Si", 0.6663, 0.6671, 0.5612], ["Si", 0.833, 0.0003, 0.5612], ["Si", 0.6658, 0.1662, 0.5612], ["Si", 0.8326, 0.4993, 0.561], ["Si", 0.9989, 0.8322, 0.5609], ["Si", 0.0006, 0.3327, 0.561], ["C", 0.1667, 0.5, 0.5468], ["C", 0.3333, 0.8333, 0.5468], ["C", 0.1667, 1.0, 0.5468], ["C", 0.3333, 0.3333, 0.5468], ["C", 0.5, 0.6667, 0.5468], ["C", 0.5, 0.1667, 0.5468], ["C", 0.6667, 0.5, 0.5468], ["C", 0.8333, 0.8333, 0.5468], ["C", 0.6667, 1.0, 0.5468], ["C", 0.8333, 0.3333, 0.5468], ["C", 0.0, 0.6667, 0.5468], ["C", 0.0, 0.1667, 0.5468], ["Si", 0.1667, 0.5, 0.5041], ["Si", 0.3333, 0.8333, 0.5041], ["Si", 0.1667, 1.0, 0.5041], ["Si", 0.3333, 0.3333, 0.5041], ["Si", 0.5, 0.6667, 0.5041], ["Si", 0.5, 0.1667, 0.5041], ["Si", 0.6667, 0.5, 0.5041], ["Si", 0.8333, 0.8333, 0.5041], ["Si", 0.6667, 1.0, 0.5041], ["Si", 0.8333, 0.3333, 0.5041], ["Si", 0.0, 0.6667, 0.5041], ["Si", 0.0, 0.1667, 0.5041], ["C", 0.1667, 0.6667, 0.4899], ["C", 0.3333, 0.0, 0.4899], ["C", 0.1667, 0.1667, 0.4899], ["C", 0.3333, 0.5, 0.4899], ["C", 0.5, 0.8333, 0.4899], ["C", 0.5, 0.3333, 0.4899], ["C", 0.6667, 0.6667, 0.4899], ["C", 0.8333, 0.0, 0.4899], ["C", 0.6667, 0.1667, 0.4899], ["C", 0.8333, 0.5, 0.4899], ["C", 0.0, 0.8333, 0.4899], ["C", 0.0, 0.3333, 0.4899], ["Si", 0.1667, 0.6667, 0.4474], ["Si", 0.3333, 0.0, 0.4474], ["Si", 0.1667, 0.1667, 0.4474], ["Si", 0.3333, 0.5, 0.4474], ["Si", 0.5, 0.8333, 0.4474], ["Si", 0.5, 0.3333, 0.4474], ["Si", 0.6667, 0.6667, 0.4474], ["Si", 0.8333, 0.0, 0.4474], ["Si", 0.6667, 0.1667, 0.4474], ["Si", 0.8333, 0.5, 0.4474], ["Si", 0.0, 0.8333, 0.4474], ["Si", 0.0, 0.3333, 0.4474], ["C", 1.0, 0.5, 0.4333], ["C", 0.1667, 0.8333, 0.4333], ["C", 0.0, 0.0, 0.4333], ["C", 0.1667, 0.3333, 0.4333], ["C", 0.3333, 0.6667, 0.4333], ["C", 0.3333, 0.1667, 0.4333], ["C", 0.5, 0.5, 0.4333], ["C", 0.6667, 0.8333, 0.4333], ["C", 0.5, 1.0, 0.4333], ["C", 0.6667, 0.3333, 0.4333], ["C", 0.8333, 0.6667, 0.4333], ["C", 0.8333, 0.1667, 0.4333], ["Si", 1.0, 0.5, 0.3906], ["Si", 0.1667, 0.8333, 0.3906], ["Si", 0.0, 0.0, 0.3906], ["Si", 0.1667, 0.3333, 0.3906], ["Si", 0.3333, 0.6667, 0.3906], ["Si", 0.3333, 0.1667, 0.3906], ["Si", 0.5, 0.5, 0.3906], ["Si", 0.6667, 0.8333, 0.3906], ["Si", 0.5, 1.0, 0.3906], ["Si", 0.6667, 0.3333, 0.3906], ["Si", 0.8333, 0.6667, 0.3906], ["Si", 0.8333, 0.1667, 0.3906], ["C", 0.1667, 0.6667, 0.3764], ["C", 0.3333, 0.0, 0.3764], ["C", 0.1667, 0.1667, 0.3764], ["C", 0.3333, 0.5, 0.3764], ["C", 0.5, 0.8333, 0.3764], ["C", 0.5, 0.3333, 0.3764], ["C", 0.6667, 0.6667, 0.3764], ["C", 0.8333, 0.0, 0.3764], ["C", 0.6667, 0.1667, 0.3764], ["C", 0.8333, 0.5, 0.3764], ["C", 0.0, 0.8333, 0.3764], ["C", 0.0, 0.3333, 0.3764], ["H", 0.1667, 0.6667, 0.3523], ["H", 0.3333, 0.0, 0.3523], ["H", 0.1667, 0.1667, 0.3523], ["H", 0.3333, 0.5, 0.3523], ["H", 0.5, 0.8333, 0.3523], ["H", 0.5, 0.3333, 0.3523], ["H", 0.6667, 0.6667, 0.3523], ["H", 0.8333, 0.0, 0.3523], ["H", 0.6667, 0.1667, 0.3523], ["H", 0.8333, 0.5, 0.3523], ["H", 0.0, 0.8333, 0.3523], ["H", 0.0, 0.3333, 0.3523], ["Si", 0.0124, 0.5054, 0.9972], ["Si", 0.17, 0.8341, 0.9995], ["Si", 0.9962, 0.9959, 0.9989], ["Si", 0.1705, 0.3288, 0.9976], ["Si", 0.3373, 0.6705, 0.0014], ["Si", 0.3355, 0.1658, 0.9988], ["Si", 0.5045, 0.5019, 0.9998], ["Si", 0.6666, 0.8332, 0.0026], ["Si", 0.5044, 0.0047, 0.9991], ["Si", 0.6717, 0.3404, 0.002], ["Si", 0.8369, 0.6714, 0.0007], ["Si", 0.8358, 0.1712, 0.0006], ["C", 0.1705, 0.6679, 0.0147], ["C", 0.3373, 0.0021, 0.0132], ["C", 0.1672, 0.163, 0.0131], ["C", 0.3359, 0.5004, 0.0126], ["C", 0.5024, 0.8378, 0.0147], ["C", 0.5009, 0.3342, 0.014], ["C", 0.6686, 0.6671, 0.0155], ["C", 0.8336, 0.0029, 0.0143], ["C", 0.6686, 0.1707, 0.0143], ["C", 0.8425, 0.5053, 0.0132], ["C", 0.0035, 0.8346, 0.0141], ["C", 0.0063, 0.3363, 0.0124], ["Si", 0.1666, 0.6662, 0.0567], ["Si", 0.334, 0.0005, 0.0562], ["Si", 0.1664, 0.1654, 0.056], ["Si", 0.3335, 0.4995, 0.0561], ["Si", 0.5001, 0.8346, 0.0571], ["Si", 0.4994, 0.3331, 0.0567], ["Si", 0.6668, 0.6663, 0.0573], ["Si", 0.8337, 0.0008, 0.0568], ["Si", 0.6663, 0.1669, 0.0569], ["Si", 0.8362, 0.5015, 0.0564], ["Si", 0.0008, 0.8336, 0.0565], ["Si", 0.0017, 0.3344, 0.0559], ["C", 0.1667, 0.5, 0.0708], ["C", 0.3333, 0.8333, 0.0708], ["C", 0.1667, 1.0, 0.0708], ["C", 0.3333, 0.3333, 0.0708], ["C", 0.5, 0.6667, 0.0708], ["C", 0.5, 0.1667, 0.0708], ["C", 0.6667, 0.5, 0.0708], ["C", 0.8333, 0.8333, 0.0708], ["C", 0.6667, 1.0, 0.0708], ["C", 0.8333, 0.3333, 0.0708], ["C", 0.0, 0.6667, 0.0708], ["C", 0.0, 0.1667, 0.0708], ["Si", 0.1667, 0.5, 0.1135], ["Si", 0.3333, 0.8333, 0.1135], ["Si", 0.1667, 1.0, 0.1135], ["Si", 0.3333, 0.3333, 0.1135], ["Si", 0.5, 0.6667, 0.1135], ["Si", 0.5, 0.1667, 0.1135], ["Si", 0.6667, 0.5, 0.1135], ["Si", 0.8333, 0.8333, 0.1135], ["Si", 0.6667, 1.0, 0.1135], ["Si", 0.8333, 0.3333, 0.1135], ["Si", 0.0, 0.6667, 0.1135], ["Si", 0.0, 0.1667, 0.1135], ["C", 0.1667, 0.6667, 0.1277], ["C", 0.3333, 0.0, 0.1277], ["C", 0.1667, 0.1667, 0.1277], ["C", 0.3333, 0.5, 0.1277], ["C", 0.5, 0.8333, 0.1277], ["C", 0.5, 0.3333, 0.1277], ["C", 0.6667, 0.6667, 0.1277], ["C", 0.8333, 0.0, 0.1277], ["C", 0.6667, 0.1667, 0.1277], ["C", 0.8333, 0.5, 0.1277], ["C", 0.0, 0.8333, 0.1277], ["C", 0.0, 0.3333, 0.1277], ["Si", 0.1667, 0.6667, 0.1702], ["Si", 0.3333, 0.0, 0.1702], ["Si", 0.1667, 0.1667, 0.1702], ["Si", 0.3333, 0.5, 0.1702], ["Si", 0.5, 0.8333, 0.1702], ["Si", 0.5, 0.3333, 0.1702], ["Si", 0.6667, 0.6667, 0.1702], ["Si", 0.8333, 0.0, 0.1702], ["Si", 0.6667, 0.1667, 0.1702], ["Si", 0.8333, 0.5, 0.1702], ["Si", 0.0, 0.8333, 0.1702], ["Si", 0.0, 0.3333, 0.1702], ["C", 1.0, 0.5, 0.1843], ["C", 0.1667, 0.8333, 0.1843], ["C", 0.0, 0.0, 0.1843], ["C", 0.1667, 0.3333, 0.1843], ["C", 0.3333, 0.6667, 0.1843], ["C", 0.3333, 0.1667, 0.1843], ["C", 0.5, 0.5, 0.1843], ["C", 0.6667, 0.8333, 0.1843], ["C", 0.5, 1.0, 0.1843], ["C", 0.6667, 0.3333, 0.1843], ["C", 0.8333, 0.6667, 0.1843], ["C", 0.8333, 0.1667, 0.1843], ["Si", 1.0, 0.5, 0.227], ["Si", 0.1667, 0.8333, 0.227], ["Si", 0.0, 0.0, 0.227], ["Si", 0.1667, 0.3333, 0.227], ["Si", 0.3333, 0.6667, 0.227], ["Si", 0.3333, 0.1667, 0.227], ["Si", 0.5, 0.5, 0.227], ["Si", 0.6667, 0.8333, 0.227], ["Si", 0.5, 1.0, 0.227], ["Si", 0.6667, 0.3333, 0.227], ["Si", 0.8333, 0.6667, 0.227], ["Si", 0.8333, 0.1667, 0.227], ["C", 0.1667, 0.6667, 0.2412], ["C", 0.3333, 0.0, 0.2412], ["C", 0.1667, 0.1667, 0.2412], ["C", 0.3333, 0.5, 0.2412], ["C", 0.5, 0.8333, 0.2412], ["C", 0.5, 0.3333, 0.2412], ["C", 0.6667, 0.6667, 0.2412], ["C", 0.8333, 0.0, 0.2412], ["C", 0.6667, 0.1667, 0.2412], ["C", 0.8333, 0.5, 0.2412], ["C", 0.0, 0.8333, 0.2412], ["C", 0.0, 0.3333, 0.2412], ["H", 0.1667, 0.6667, 0.2653], ["H", 0.3333, 0.0, 0.2653], ["H", 0.1667, 0.1667, 0.2653], ["H", 0.3333, 0.5, 0.2653], ["H", 0.5, 0.8333, 0.2653], ["H", 0.5, 0.3333, 0.2653], ["H", 0.6667, 0.6667, 0.2653], ["H", 0.8333, 0.0, 0.2653], ["H", 0.6667, 0.1667, 0.2653], ["H", 0.8333, 0.5, 0.2653], ["H", 0.0, 0.8333, 0.2653], ["H", 0.0, 0.3333, 0.2653], ["O", 0.1277, 0.7988, 0.6555], ["O", 0.5186, 0.2132, 0.705], ["O", 0.7679, 0.9643, 0.8722], ["O", 0.6574, 0.057, 0.9122], ["O", 0.8265, 0.3431, 0.7016], ["Ta", 0.4557, 0.4855, 0.775], ["Ta", 0.8879, 0.87, 0.8825], ["Be", 0.1759, 0.1411, 0.7824], ["O", 0.8104, 0.7669, 0.7132], ["O", 0.9548, 0.7057, 0.8047], ["O", 0.2682, 0.2037, 0.9114], ["O", 0.8454, 0.3709, 0.9162], ["Be", 0.6907, 0.5191, 0.9509], ["Be", 0.1965, 0.6964, 0.9515], ["O", 0.8603, 0.5152, 0.752], ["Ta", 0.0512, 0.4878, 0.9094], ["O", 0.3032, 0.3048, 0.7976], ["Be", 0.4602, 0.323, 0.714], ["O", 0.4091, 0.1062, 0.808], ["O", 0.894, 0.8731, 0.7712], ["O", 0.1794, 0.3104, 0.9615], ["O", 0.1241, 0.3723, 0.8988], ["O", 0.8106, 0.647, 0.6557], ["Ta", 0.3992, 0.7356, 0.828], ["O", 0.6185, 0.5032, 0.8069], ["O", 0.5094, 0.3393, 0.7527], ["O", 0.1969, 0.6921, 0.9141], ["O", 0.3336, 0.1682, 0.9611], ["O", 0.3018, 0.8125, 0.8557], ["O", 0.5266, 0.5035, 0.9628], ["Be", 0.5007, 0.174, 0.6693], ["Be", 0.8642, 0.4045, 0.8555], ["Be", 0.646, 0.4874, 0.6671], ["Be", 0.2638, 0.0442, 0.8264], ["O", 0.0451, 0.1609, 0.7706], ["Be", 0.6297, 0.6364, 0.7149], ["O", 0.1354, 0.5071, 0.7109], ["O", 0.8147, 0.6729, 0.9635], ["Be", 0.6895, 0.9757, 0.7968], ["O", 0.6255, 0.6362, 0.7527], ["O", 0.5095, 0.8049, 0.9165], ["Be", 0.884, 0.3275, 0.6706], ["O", 0.8233, 0.1887, 0.9639], ["Be", 0.8177, 0.83, 0.9521], ["Ta", 0.2288, 0.8688, 0.8867], ["O", 0.5304, 0.6982, 0.7034], ["Be", 0.1705, 0.4575, 0.7411], ["O", 0.4592, 0.6867, 0.8622], ["Be", 0.6809, 0.9258, 0.9037], ["O", 0.3664, 0.9856, 0.9149], ["O", 0.7989, 0.7305, 0.8517], ["Ta", 0.7767, 0.5664, 0.8296], ["Be", 0.9899, 0.6334, 0.7345], ["O", 0.1874, 0.319, 0.6548], ["Be", 0.22, 0.1554, 0.8764], ["O", 0.0638, 0.4215, 0.7703], ["Be", 0.4928, 0.9536, 0.9263], ["Ta", 0.156, 0.639, 0.6819], ["O", 0.2563, 0.0352, 0.8621], ["Be", 0.8942, 0.0219, 0.7715], ["O", 0.6495, 0.1948, 0.7544], ["O", 0.8323, 0.0332, 0.8145], ["O", 0.5107, 0.4891, 0.654], ["O", 0.525, 0.0214, 0.9614], ["Be", 0.5043, 0.759, 0.9502], ["O", 0.1282, 0.0066, 0.8071], ["O", 0.3238, 0.6828, 0.655], ["Be", 0.2868, 0.2736, 0.6705], ["Be", 0.7836, 0.7675, 0.749], ["O", 0.9743, 0.9578, 0.6541], ["Be", 0.065, 0.2924, 0.788], ["O", 0.3157, 0.7945, 0.7055], ["O", 0.7396, 0.0042, 0.764], ["O", 0.6552, 0.5175, 0.9164], ["O", 0.6458, 0.334, 0.6542], ["O", 0.8393, 0.1903, 0.6543], ["Be", 0.5122, 0.5042, 0.9277], ["O", 0.0795, 0.2887, 0.8239], ["O", 0.9612, 0.967, 0.9633], ["Ta", 0.9147, 0.1398, 0.8485], ["O", 0.4016, 0.5156, 0.9087], ["Be", 0.2118, 0.1172, 0.7211], ["O", 0.0341, 0.0676, 0.8712], ["O", 0.6546, 0.8155, 0.9655], ["O", 0.0311, 0.823, 0.8937], ["O", 0.6262, 0.4809, 0.7045], ["O", 0.0031, 0.4844, 0.6547], ["Ta", 0.5186, 0.845, 0.6854], ["Be", 0.2306, 0.2189, 0.9453], ["Ta", 0.9661, 0.826, 0.6839], ["O", 0.1274, 0.7097, 0.7544], ["O", 0.5423, 0.9029, 0.8118], ["O", 0.8333, 0.2471, 0.8581], ["O", 0.0529, 0.5295, 0.9597], ["Be", 0.4447, 0.664, 0.8958], ["O", 0.007, 0.6716, 0.7015], ["Be", 0.3878, 0.1577, 0.9252], ["O", 0.3491, 0.6928, 0.964], ["Ta", 0.6997, 0.2171, 0.9371], ["Ta", 0.0312, 0.5715, 0.7891], ["O", 0.3972, 0.943, 0.756], ["Ta", 0.7037, 0.3583, 0.7269], ["Be", 0.2806, 0.8169, 0.7389], ["O", 0.6453, 0.8526, 0.6539], ["O", 0.6816, 0.3621, 0.9647], ["O", 0.3175, 0.4727, 0.7487], ["Be", 0.6478, 0.3979, 0.8962], ["O", 0.1774, 0.8201, 0.9637], ["O", 0.4949, 0.0168, 0.6563], ["Be", 0.2404, 0.3176, 0.8289], ["O", 0.3499, 0.1771, 0.6544], ["O", 0.6249, 0.9953, 0.7107], ["Be", 0.276, 0.3733, 0.893], ["O", 0.3009, 0.2639, 0.7053], ["Ta", 0.4359, 0.1255, 0.7676], ["Be", 0.6658, 0.056, 0.7423], ["O", 0.4257, 0.6029, 0.8031], ["O", 0.2555, 0.1033, 0.7545], ["O", 0.1036, 0.9703, 0.707], ["O", 0.5535, 0.2466, 0.9136], ["O", 0.8786, 0.4538, 0.8181], ["O", 0.1978, 0.6472, 0.8104], ["O", 0.2837, 0.3095, 0.8609], ["Be", 0.9975, 0.8668, 0.7946], ["O", 0.7264, 0.4359, 0.8635], ["O", 0.0059, 0.5278, 0.8721], ["O", 0.7817, 0.8446, 0.9174]]}, "definitions": "The barrier for holes is the channel's valence edge less the insulator's, and that for electrons is the insulator's conduction edge less the channel's. By our own rule, the glass's valence edge passes over one filled level for every 20 anions, which in oxides usually puts it 0.2 to 0.7 eV under the highest, and with nitrogen can put it further. Its conduction edge passes over up to as many empty levels that are spread over fewer than ten atoms.", "run_times": ["r²SCAN and HSE06 on the channel's crystal (8 atoms): 8 s on 16 vCPUs (Intel Xeon).", "melt, quench and vibrations of the glass with PET-MAD, 6 runs (130 atoms): 1,464 to 1,588 s each on 4 vCPUs (Intel Xeon).", "r²SCAN relaxation of the glass in the DFT code, 6 runs (130 atoms): 190 to 604 s each on 16 vCPUs (AMD EPYC, Intel Xeon).", "levels of the glass in the DFT code, once with HSE06 and twice with dielectric-dependent PBE0, 6 runs (130 atoms): 199 to 455 s each on 16 vCPUs (AMD EPYC, Intel Xeon).", "melt and quench of the insulator on the channel with PET-MAD, 10 runs (295 atoms): 1,295 to 3,525 s each on 16 vCPUs (AMD EPYC, Intel Xeon).", "r²SCAN relaxation of the stack in the DFT code, 10 runs (391 atoms): 182 to 538 s each on 16 vCPUs (AMD EPYC, Intel Xeon)."]}